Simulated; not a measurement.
{"formula": "Rb2ReF7", "space_group": "C2/c", "property": "electric field gradients and quadrupole couplings", "method": {"name": "r²SCAN", "program": "dft", "known_error": "In our tests on 74 crystals, none a known magnet or with a U, 83 quadrupole couplings lay typically 10% from the measured ones, but small ones can be far off, and in four salts with nearly degenerate d orbitals Fe's Mössbauer splittings were mostly 1.6 to 3 times too large."}, "notes": ["The gradients are for atoms at rest. Vzz is the tensor's principal value of largest size. A coupling is the size of eQVzz/h, for the isotope's tabulated quadrupole moment Q (Stone, IAEA, INDC(NDS)-0833, 2021). A site's number counts its element's sites in the structure's order. The gradients are calculated with harder PAW data than usual, which can change the gradients at elements other than Re by about a tenth.", "Spin–orbit coupling is left out, which can move the gradients at and beside Re. In our tests it moved some heavy elements' by next to nothing, and Bi's in Bi₂Se₃ by over half.", "The gradients are those of the magnetic state, whose order, uneven filling of the orbitals or slight distortion can give a site a gradient or an asymmetry that the structure's symmetry forbids. Where it makes a site's atoms differ, the largest is given. An NQR line leaves out the hyperfine field of that order, which would split it.", "The remaining notes are on the crystal's structure and ground state.", "With spin–orbit coupling a gap in r²SCAN is usually too narrow, so it needn't be nearer the real one than the gap without.", "The magnetic orders were compared without spin–orbit coupling, which is strong on Re, and can change which is lowest.", "r²SCAN can choose the wrong magnetic order, or give one to a crystal that really has none."], "caution": "The crystal's structure or ground state is in some doubt; see the notes after the results.", "structure": {"cell": {"a": 14.236, "b": 6.374, "c": 10.276, "beta": 134.67}, "sites": [["Rb", "8f", 0.1595, 0.1845, 0.2383], ["Re", "4e", 0, 0.7087, 0.25], ["F", "4e", 0, 0.4036, 0.25], ["F", "8f", 0.0828, 0.0414, 0.9073], ["F", "8f", 0.0937, 0.2976, 0.6753], ["F", "8f", 0.1597, 0.3833, 0.9921]], "relaxed_in": "r²SCAN", "starting_structure": "a calculated one from the Alexandria database"}, "values": {"sites": {"Rb": {"Vzz_1e21_V_per_m2": 5.02, "asymmetry": 0.6, "isotope": "87Rb", "quadrupole_coupling_size_MHz": 16.2, "highest_NQR_line_MHz": 8.59}, "Re": {"Vzz_1e21_V_per_m2": -22.8, "asymmetry": 0.3, "Vzz_axis": "towards a neighbouring F", "isotope": "187Re", "quadrupole_coupling_size_MHz": 1071, "highest_NQR_line_MHz": 316}, "F1": {"Vzz_1e21_V_per_m2": 14.7, "asymmetry": 0.31}, "F2": {"Vzz_1e21_V_per_m2": 15.0, "asymmetry": 0.28}, "F3": {"Vzz_1e21_V_per_m2": 11.8, "asymmetry": 0.1}, "F4": {"Vzz_1e21_V_per_m2": 15.2, "asymmetry": 0.24}}}, "ground_state": {"method": "r²SCAN", "program": "dft", "energy_above_hull_meV_per_atom": 17, "magnetic_order": "antiferromagnetic", "kind_of_order_is_decided_in_this_method": false}, "notes_on_the_results": {"notes": ["By Löwdin's projections, Re's d orbitals hold 4.41 electrons, and dxy + dx²−y² − (dxz + dyz)/2 − dz² is −0.51, with z along the axis of Vzz. These counts move charge from anions to cations, so they compare only between sites with like neighbours, and to about 0.03 electron. A positive imbalance makes Vzz more positive, but uneven p orbitals, which aren't counted, often outweigh it.", "The remaining notes are on the crystal's structure and ground state.", "The crystal lies 17 meV per atom above another structure of this formula, one built by analogy with a form of Rb₂TaF₇, in space group Pmmn.", "The magnetic order is undecided, since the lowest states are too close to rank with confidence.", "Without a U, the gap in r²SCAN of a compound with moments on an open d shell can be several times too narrow."]}, "run_times": {"this_property": ["r²SCAN single point with electric field gradients (20 atoms, 135 k-points, spin-polarised, 800 eV cutoff): 1.8 min on 16 vCPUs (AMD EPYC).", "r²SCAN single point (20 atoms, 135 k-points, spin-polarised): 88 s on 16 vCPUs (Intel Xeon).", "Together these used 53 vCPU-minutes."]}}